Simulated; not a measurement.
{"formula": "ZrSi2", "space_group": "Cmcm", "property": "relaxed structure and ground state", "method": {"name": "SCAN", "program": "VASP 6.6.1", "in_general": "The crystal is relaxed with density functional theory in VASP, a plane-wave PAW code, using SCAN, a meta-GGA functional, with spin. DFT starts from a learned potential's guess (PET-MAD or PET-OMat) where that lies near the starting structure, and from the starting structure too where the guess goes far. A few collinear magnetic orders are tried wherever a moment survives, and the relaxation keeps the starting symmetry unless such an order lowers it. All this is at 0 K, for perfectly ordered crystals, without zero-point energy, spin–orbit coupling, a Hubbard U or long-range dispersion forces. VASP gives the energies, forces and stresses, and our own optimiser moves the atoms and the cell, with the stress corrected for the finite cutoff."}, "values": {"volume_Å3_per_atom": 16.69, "density_g_per_cm3": 4.89, "formation_energy_eV_per_atom": -0.64, "band_gap_eV": 0.0, "magnetic_order": "none"}, "structure": {"cell": {"a": 3.69, "b": 14.841, "c": 3.658}, "sites": [["Zr", "4c", 0, 0.1061, 0.25], ["Si", "4c", 0, 0.4477, 0.25], ["Si", "4c", 0, 0.7496, 0.25]], "relaxed_in": "SCAN", "starting_structure": "a measured one from the Crystallography Open Database", "before_relaxation": {"space_group": "Cmcm", "cell": {"a": 3.706, "b": 14.735, "c": 3.672}, "sites": [["Zr", "4c", 0, 0.1054, 0.25], ["Si", "4c", 0, 0.4478, 0.25], ["Si", "4c", 0, 0.7504, 0.25]]}}, "measured": ["Measured at an unlisted temperature: a = 3.706 Å, b = 14.735 Å and c = 3.672 Å (Zatorska et al., Journal of Alloys and Compounds 346, 154, 2002; COD 1532424). The relaxed volume is 0.1% smaller. In the measured cell, the relaxed fractional coordinates put every atom within 0.02 Å of its measured place."], "notes_on_the_results": {"notes": ["Relaxed ZrSi₂: space group Cmcm, 6 atoms in the primitive cell, 16.69 Å³ per atom, 4.89 g/cm³", "Neighbours: Zr has 10 Si (4 at 2.72, 4 at 2.82 and 2 at 2.99 Å) and 6 Zr (2 at 3.64, 2 at 3.66 and 2 at 3.69 Å). Si1 has 2 Si at 2.40 Å (99° apart) and 6 Zr (4 at 2.72 and 2 at 2.99 Å). Si2 has 4 Si at 2.60 Å and 4 Zr at 2.82 Å.", "Formation energy: −0.640 eV per atom, from ω-Zr (space group P6/mmm; SCAN puts this form 15 meV per atom lower than hcp Zr) and Si (space group Fd-3m).", "Magnetism: no moments. No lower state came from starting with parallel spins.", "Band gap (SCAN): none, so it is a metal. Its electrons could fill whole bands, but these overlap the next by at least 1.07 eV. The density of states at the Fermi level, averaged over about 0.1 eV, is 0.22 per eV per atom."]}, "run_times": {"this_calculation": ["VASP, SCAN single point, 4 runs (6 atoms): from 79 s (280 k-points, light settings) to 33 min (280 k-points, spin-polarised, light settings) on 4 vCPUs (AMD EPYC), summing to 52 min.", "The learned potential PET-OMat, finite-difference Hessian to precondition DFT's relaxation, 2 runs (6 atoms): 9 s each on 4 vCPUs (Intel Xeon).", "VASP, SCAN relaxation (6 atoms, 216 k-points, 4 steps): 4.3 min on 4 vCPUs (AMD EPYC).", "VASP, SCAN relaxation (6 atoms, 448 k-points, 4 steps): 3.0 min on 16 vCPUs (Intel Xeon).", "VASP, SCAN single point with band energies (6 atoms, 448 k-points, bands at 214 k-points): 2.5 min on 16 vCPUs (AMD EPYC).", "Together these used 5.2 vCPU-hours."]}}